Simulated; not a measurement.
{"formula": "Tl2NiAsF6", "space_group": "P-1", "property": "electric field gradients and quadrupole couplings", "method": {"name": "r²SCAN+U (U = 2.4 eV on Ni)", "program": "our DFT code", "known_error": "In our tests on 74 crystals, none a known magnet or with a U, 83 quadrupole couplings lay typically 10% from the measured ones, but small ones can be far off, and in four salts with nearly degenerate d orbitals Fe's Mössbauer splittings were mostly 1.6 to 3 times too large."}, "notes": ["The gradients are for atoms at rest. Vzz is the tensor's principal value of largest size. A coupling is the size of eQVzz/h, for the isotope's tabulated quadrupole moment Q (Stone, IAEA, INDC(NDS)-0833, 2021). A site's number counts its element's sites in the structure's order.", "Spin–orbit coupling is left out, which can move the gradients at and beside Tl. In our tests it moved some heavy elements' by next to nothing, and Bi's in Bi₂Se₃ by over half.", "The gradient at Ni is less sure than the known error says. In our repeats of gradients over 0.3 × 10²¹ V/m² that passed our other checks, our DFT code's and VASP's sizes differed by over a quarter at 17 of 48 sites of Ni and 12 of 44 of Ir, against 4% of all others.", "We haven't compared a gradient at Tl with measurement, so the known error doesn't cover it.", "The gradients are those of the magnetic state, whose order, uneven filling of the orbitals or slight distortion can give a site a gradient or an asymmetry that the structure's symmetry forbids. Where it makes a site's atoms differ, the largest is given. An NQR line leaves out the hyperfine field of that order, which would split it.", "The remaining notes are on the crystal's structure and ground state.", "In our tests on five chlorides and bromides, the gap in r²SCAN with a U was up to 1.5 eV too narrow. We have tested no fluoride, whose gap may be several eV too narrow.", "r²SCAN+U can choose the wrong magnetic order, or give one to a crystal that really has none."], "caution": "Some of these results are doubtful; see the notes after them.", "structure": {"cell": {"a": 5.177, "b": 5.636, "c": 6.231, "alpha": 69.73, "beta": 75.41, "gamma": 91.15}, "sites": [["Tl", "2i", 0.2389, 0.7377, 0.5215], ["Ni", "1a", 0, 0, 0], ["As", "1e", 0.5, 0.5, 0], ["F", "2i", 0.1697, 0.6707, 0.0892], ["F", "2i", 0.23, 0.1196, 0.6688], ["F", "2i", 0.2636, 0.1639, 0.1182]], "relaxed_in": "r²SCAN+U (U = 2.4 eV on Ni)", "starting_structure": "a calculated one from the Alexandria database"}, "values": {"sites": {"Tl": {"Vzz_1e21_V_per_m2": -3.26, "asymmetry": 0.81}, "Ni": {"Vzz_1e21_V_per_m2": -4.97, "asymmetry": 0.11, "isotope": "61Ni", "quadrupole_coupling_size_MHz": 19.5, "highest_NQR_line_MHz": 9.75}, "As": {"Vzz_1e21_V_per_m2": -42.9, "asymmetry": 0.01, "Vzz_axis": "at 89° to its shortest bond (to F)", "isotope": "75As", "quadrupole_coupling_size_MHz": 323, "highest_NQR_line_MHz": 161}, "F1": {"Vzz_1e21_V_per_m2": 10.4, "asymmetry": 0.18}, "F2": {"Vzz_1e21_V_per_m2": 5.67, "asymmetry": 0.19}, "F3": {"Vzz_1e21_V_per_m2": 9.65, "asymmetry": 0.48}}}, "ground_state": {"method": "r²SCAN+U", "program": "our DFT code", "energy_above_hull_meV_per_atom": 171, "magnetic_order": "antiferromagnetic"}, "notes_on_the_results": {"notes": ["By Löwdin's projections, As's p orbital along the axis of Vzz holds 1.04 electrons, and the two across it 0.48 each on average. These counts move charge from anions to cations, so they compare only between sites with like neighbours, and to about 0.03 electron. In our tests such counts followed large changes of a gradient, but not always those of about 10%.", "Where the asymmetry is near 1, Vzz's sign and axis say little."]}, "run_times": {"this_property": ["Our DFT code, r²SCAN+U single point with electric field gradients (20 atoms, 140 k-points, spin-polarised): 46 s on 16 vCPUs (Intel Xeon).", "Our DFT code, r²SCAN+U single point (20 atoms, 140 k-points, spin-polarised): 57 s on 16 vCPUs (Intel Xeon).", "Together these used 27 vCPU-minutes."]}}